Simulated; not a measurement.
{"step": "a step that breaks Si95–Si96, Hf140–Cl290 and O169–H291 and forms Si95–H291, Si96–Cl290 and Si96–H291, which the search gave in place of Si–Si + HCl → Si–Cl + H–Si", "site": "a vacancy of O", "place": "0.3 Å into the Si from interface 1, the upper (001) face of Si under SiO₂", "stack": "HfO₂/SiO₂ on Si(001)", "model": "The clean cell has 289 atoms and is 10.9 × 10.9 Å in the plane. It repeats 16 Å of Si, 6 Å of amorphous SiO₂, 10 Å of amorphous HfO₂ and 6 Å of amorphous SiO₂, with no vacuum. The cell is a periodic stack of 16 Å of Si(001), at its own r²SCAN lattice in the plane, and 10 Å of amorphous HfO₂, of about 9.5 g/cm³, with 6 Å of amorphous SiO₂ between them on each side. The channel's two faces have 24 Si–O and 4 Si–H bonds, and 2 Si–Si between their own atoms. The film has just enough oxygen to close every shell. The learned potentials NEP89 and PET-MAD melted the film and cooled it over about 160 ps, with restraints that kept the faces' chosen bonds, the layers and a small dipole, and kept it from crystallising. It was chosen from several such quenches for a clean gap and a weak field in the channel, in r²SCAN. r²SCAN made and undid 24 defects in it, to let it settle, and relaxed its atoms and its period. A real interface has many local structures, and this is only one model.", "method": "Plane-wave PAW DFT in our DFT code, with waves that fade out about a cutoff of 510 eV and end at 561, the one k-point (¼, ¼, ¼) and 0.01 eV of Gaussian smearing. A model of springs sketched routes for this step, with its possible partners and the sides from which they meet. PET-MAD and another learned potential followed those, and proposed 2 routes. The meta-GGA r²SCAN took a single point at each one's top, and relaxed the ends of each, with all atoms free in a fixed lattice. It ran a climbing-image nudged elastic band of five inner images on 2 of them, and the one with about the lowest top is given, with a preference for the named bonds and for low ends. The screened hybrid HSE06 then relaxed that route's ends and band again. The values in the double range-separated hybrid HISS are single points on HSE06's structures. The values in r²SCAN+rVV10 and the GGA RPBE are single points on r²SCAN's structures. The periodic images of each stage's fitted dipole are removed by this study's own model of layered dielectrics. Every functional's start, top and end were solved with a search for lower electronic states. This is one step at one site of one model, and another mechanism can be lower. The energies have no vibrations, tunnelling or temperature.", "known_errors": "Against 10 measured activation energies of H₂'s reaction with dangling bonds and of the H's loss, with zero-point terms, HSE06 was 0.35 eV off on average (16% of their size). That missed our marks, but beat predicting no change between like cases. The others' mean misses were: HISS 0.36 eV (17%), r²SCAN 0.39 eV (18%). At the Si and Ge of a channel, its barriers counted from H₂ in the gas were on average 0.33 eV too low (21%), and its energies to free an H atom 0.48 eV too high (18%). Some of the measured barriers count from H₂ dissolved in the oxide, which could move that first error by 0.1 eV (6%) either way. Those are all in Si, SiGe, SiC or SiO₂, and no other material's, passivant's or step's energy was checked. In 162 cases drawn at random, a wider search from another seed found a top over 0.1 eV lower in r²SCAN for 11, by up to 1.05 eV (65% of its barrier). In 124 cases, VASP's r²SCAN barrier on the same structures differed by 0.01 eV on average (0.9%). A site alone was relaxed once from the clean stack's structure, with no search for lower forms. ", "notes": ["The path was begun for the named step, so a more direct one between these ends can be much lower.", "In HSE06 and r²SCAN the step between the relaxed ends differs from its name, as O169–H291 also breaks, Cl290–H291 is parted at both ends and Si96–H291 also forms.", "In HSE06 and r²SCAN the program warned that an end may lie above its minimum, which would make the barrier from it too low.", "In HSE06 the path passes a well of at least 0.45 eV, so it is more than one step, and only one of its tops was climbed.", "In HSE06 the path dips at least 0.31 eV under its end on that side of the top, so the barrier from that dip is higher.", "In r²SCAN the path passes a well of at least 1.12 eV, so it is more than one step, and only one of its tops was climbed.", "In r²SCAN the path dips at least 0.88 eV under its end on that side of the top, so the barrier from that dip is higher."], "conventions": "The reaction energy is the end's less the start's. Each is this route's own local minimum, with the reactants or the products side by side, and their lowest form can lie well under it. Atoms keep their numbers in the clean stack, but for added ones and the site's own H, which follow those, and z runs across the layers. Each near atom is given in one periodic image, so a bond may cross the cell's edge. An IAO charge is an atom's charge in our DFT code's intrinsic atomic orbitals.", "bonds_in_HSE06": {"broken": ["Si95–Si96", "Hf140–Cl290", "O169–H291"], "formed": ["Si95–H291", "Si96–Cl290", "Si96–H291"]}, "barrier_eV": {"HSE06": 1.97, "HISS": 2.1, "r²SCAN": 1.82, "r²SCAN+rVV10": 1.84, "RPBE": 1.77}, "reverse_barrier_eV": {"HSE06": 0.85, "HISS": 0.95, "r²SCAN": 0.78, "r²SCAN+rVV10": 0.76, "RPBE": 0.68}, "reaction_energy_eV": {"HSE06": 1.12, "HISS": 1.14, "r²SCAN": 1.05, "r²SCAN+rVV10": 1.08, "RPBE": 1.09}, "eV over the neutral site alone and HCl in the gas": {"start": {"HSE06": -0.83, "HISS": -0.93, "r²SCAN": -1.03, "r²SCAN+rVV10": -1.33, "RPBE": -0.26}, "top": {"HSE06": 1.14, "HISS": 1.16, "r²SCAN": 0.79, "r²SCAN+rVV10": 0.51, "RPBE": 1.51}, "end": {"HSE06": 0.29, "HISS": 0.21, "r²SCAN": 0.01, "r²SCAN+rVV10": -0.24, "RPBE": 0.83}}, "agreement_of_the_functionals": {"spread_of_the_barrier": "0.33 eV, or 17% of HSE06's barrier", "all_give_the_reaction_energy_one_sign": true}, "paths": {"HSE06": {"distance_along_it_angstrom": [0.0, 1.45, 3.06, 4.63, 6.21, 6.57, 8.38], "uncorrected_energy_eV": [0.0, 0.46, 0.98, 1.97, 0.8, 1.24, 1.11], "lengths_angstrom": {"Si95–Si96": [2.49, 2.48, 2.52, 2.88, 3.32, 3.31, 3.28], "Si95–H291": [4.09, 3.3, 2.62, 1.82, 1.68, 1.68, 1.58], "Si96–Cl290": [4.84, 4.76, 3.78, 3.16, 4.1, 3.85, 2.2], "Si96–H291": [4.69, 3.86, 2.8, 1.78, 1.65, 1.64, 1.77], "Hf140–Cl290": [2.47, 2.77, 3.29, 3.83, 2.73, 3.12, 4.26], "O169–H291": [1.03, 2.26, 2.82, 3.7, 4.18, 4.17, 4.33], "Cl290–H291": [1.8, 1.3, 1.29, 1.78, 3.66, 3.41, 2.61]}}, "r²SCAN": {"distance_along_it_angstrom": [0.0, 1.31, 2.93, 4.31, 6.1, 7.28, 8.7], "uncorrected_energy_eV": [0.0, 0.45, 1.02, 1.83, 0.16, 1.27, 1.04], "lengths_angstrom": {"Si95–Si96": [2.49, 2.49, 2.54, 2.87, 3.33, 3.3, 3.27], "Si95–H291": [4.08, 3.36, 2.58, 1.85, 1.69, 1.67, 1.59], "Si96–Cl290": [4.82, 4.62, 3.75, 3.21, 4.46, 3.48, 2.22], "Si96–H291": [4.67, 3.87, 2.7, 1.79, 1.65, 1.64, 1.75], "Hf140–Cl290": [2.48, 2.76, 3.25, 3.65, 2.44, 3.49, 4.21], "O169–H291": [1.04, 2.1, 2.91, 3.65, 4.2, 4.17, 4.29], "Cl290–H291": [1.78, 1.3, 1.29, 1.8, 3.97, 3.1, 2.62]}}}, "hydrogen's_vibrations_in_r²SCAN": {"moving_atoms_with_all_others_held": ["H291"], "harmonic_modes_per_cm": {"start": [767, 1293, 2284], "top": ["738i", 774, 1239], "end": [628, 930, 1647]}, "zero_point_energy_to_add_eV": {"barrier": {"H": -0.145, "D": -0.102}, "reverse_barrier": {"H": -0.074, "D": -0.052}, "reaction_energy": {"H": -0.071, "D": -0.05}}}, "rates": {"about": "Estimates as (kT/h) exp(−barrier/kT), with any zero-point term above, and with no entropy or tunnelling. They are for atoms that already lie as at that end, so the supply of a reactant isn't in them. A barrier under 0.15 eV has none, nor has a path with no top between its ends, or an end that is held or that lies over a dip. The isotope ratio is from the harmonic partition functions of the modes above. An error of 0.1 eV is a factor of 18 at 125 °C, and of 6 at 400 °C.", "forward at 125 °C": {"log10_per_second": {"HSE06": -10.2, "HISS": -11.8, "r²SCAN": -8.3, "r²SCAN+rVV10": -8.5, "RPBE": -7.7}, "spread_in_decades": 4.1, "rate_over_that_with_D_for_every_moving_H": 3.4}, "forward at 400 °C": {"log10_per_second": {"HSE06": -0.5, "HISS": -1.5, "r²SCAN": 0.6, "r²SCAN+rVV10": 0.5, "RPBE": 1.0}, "spread_in_decades": 2.5, "rate_over_that_with_D_for_every_moving_H": 2.1}}, "electrons_in_HSE06": {"gap of Si, eV": 1.13, "start": {"iao_charges": {"Cl290": -0.35, "H291": 0.36, "Si96": 0.57, "Si95": 0.53}}, "top": {"iao_charges": {"Cl290": -0.5, "H291": 0.04, "Si96": 0.69, "Si95": 0.69}, "localised orbitals over the valence edge of Si": [{"eV": -2.52, "spin": "both", "filling": 1.0, "largest_shares": {"Cl290": 0.26}}]}, "end": {"iao_charges": {"Cl290": -0.39, "H291": -0.17, "Si96": 0.87, "Si95": 0.78}}}, "ends_in_HSE06": {"start": [{"atom": "Cl290", "bonds_angstrom": {"Hf140": 2.472}}, {"atom": "H291", "bonds_angstrom": {"O169": 1.032}}, {"atom": "Si96", "bonds_angstrom": {"O107": 1.673, "Si88": 2.385, "Si87": 2.437, "Si95": 2.487}, "bond_angles_degrees": [97.4, 102.9, 105.3, 110.7, 114.8, 123.6]}, {"atom": "Si95", "bonds_angstrom": {"O106": 1.666, "Si84": 2.37, "Si85": 2.398, "Si96": 2.487}, "bond_angles_degrees": [103.6, 103.6, 109.6, 110.5, 112.9, 116.8]}], "end": [{"atom": "Cl290", "bonds_angstrom": {"Si96": 2.201}}, {"atom": "H291", "bonds_angstrom": {"Si95": 1.581, "Si96": 1.774}, "bond_angles_degrees": [155.5]}, {"atom": "Si96", "bonds_angstrom": {"O107": 1.65, "H291": 1.774, "Cl290": 2.201, "Si87": 2.437, "Si88": 2.505}}, {"atom": "Si95", "bonds_angstrom": {"H291": 1.581, "O106": 1.617, "Si84": 2.332, "Si85": 2.354}, "bond_angles_degrees": [89.9, 105.6, 106.7, 109.8, 117.6, 122.9]}]}, "near_atoms_in_HSE06_angstrom": {"start": {"H291": [-0.89, -0.84, 3.14], "Cl290": [-1.66, 0.77, 2.89], "Si96": [1.5, 0.27, -0.74], "Si95": [-0.38, -1.35, -0.89], "O106": [-1.04, -1.72, 0.59], "O107": [2.13, 0.47, 0.79], "Si87": [0.46, 2.07, -2.01], "Si84": [-2.2, -0.41, -2.09], "Si93": [-1.42, 3.04, -0.93], "Si160": [-1.07, -2.7, 1.85], "Si92": [-3.25, 1.43, -0.94], "O169": [-0.51, -1.8, 3.17], "Si79": [-0.85, 0.84, -3.57], "Si175": [3.18, 0.11, 2.0], "Si85": [0.54, -3.18, -2.14], "H104": [-1.12, 3.49, 0.46], "Si88": [3.16, -0.55, -2.24], "O129": [3.59, -1.45, 1.86], "O242": [2.46, 0.37, 3.46], "O220": [0.12, -3.74, 1.74], "O103": [-4.1, 1.34, 0.5], "Si80": [1.85, -1.91, -3.65], "O97": [3.36, -3.27, -0.51], "O201": [0.25, 2.86, 3.89], "O236": [-2.56, -3.11, 2.33], "Si282": [-0.09, -2.25, 4.79], "Hf140": [-0.6, 1.49, 5.0], "O101": [-3.41, -4.02, 0.19], "Si76": [-3.51, -1.82, -3.53], "O139": [-0.17, -0.77, 5.38], "O190": [1.34, -2.91, 4.91], "O173": [-2.31, 0.89, 5.95], "O127": [-1.26, -3.27, 5.26], "O143": [-3.2, -1.58, 5.53]}, "top, those over 0.1 Å from the start": {"H291": [0.0, 0.0, 0.0], "Cl290": [-0.84, 0.91, 1.28], "Si96": [1.58, 0.43, -0.69], "Si95": [-0.56, -1.5, -0.87], "O106": [-1.15, -2.03, 0.54], "O107": [2.3, 0.55, 0.78], "Si160": [-1.1, -2.76, 1.97], "H104": [-1.14, 3.69, 0.45], "O220": [0.0, -3.93, 1.81], "O201": [0.24, 2.71, 3.85], "O236": [-2.62, -3.13, 2.41], "Si282": [-0.1, -2.23, 4.68], "Hf140": [-0.49, 1.38, 5.06], "O173": [-2.32, 0.84, 5.76]}, "end, those over 0.1 Å from the start": {"H291": [0.6, -0.8, -0.92], "Cl290": [-0.12, 0.91, 0.92], "Si96": [1.54, 0.64, -0.5], "Si95": [-0.7, -1.7, -0.99], "O106": [-1.19, -1.93, 0.54], "O107": [2.62, 0.67, 0.75], "Si84": [-2.28, -0.43, -2.14], "Si175": [3.41, 0.14, 2.07], "Si85": [0.49, -3.32, -2.2], "H104": [-1.2, 3.62, 0.39], "Si88": [3.05, -0.5, -2.14], "O242": [2.6, 0.39, 3.48], "O220": [0.04, -3.83, 1.74], "O103": [-3.97, 1.32, 0.52], "O201": [0.23, 2.73, 3.85], "Si282": [-0.08, -2.18, 4.67], "Hf140": [-0.46, 1.44, 5.13], "O173": [-2.3, 0.88, 5.74]}}, "other_routes_in_r²SCAN": ["Its top lies 0.00 eV over the given one's, and in it O169–H291 also breaks, Cl290–H291 doesn't change as named and Si95–H291 also forms."], "in_a_second_code_eV": {"about": "r²SCAN single points on the same structures, over the start and uncorrected.", "VASP 6.6.1": {"top": 1.86, "end": 1.06}, "our DFT code": {"top": 1.83, "end": 1.04}}, "run_times": ["r²SCAN relaxation in our DFT code (289 atoms): 156 s on 16 vCPUs (AMD EPYC).", "r²SCAN single point with a search for lower states in our DFT code, 2 runs (288 to 289 atoms): 184 to 569 s each on 32 vCPUs (AMD EPYC, AMD EPYC 9755).", "searches for saddles and their ends with a learned potential, and not DFT (290 atoms): 35 s on one shared H100.", "r²SCAN single point in our DFT code, 2 runs (290 atoms): 184 to 190 s each on 16 vCPUs (Intel Xeon).", "r²SCAN relaxation of a reaction's end in our DFT code, 5 runs (288 to 290 atoms): 230 to 806 s each on 16 vCPUs (AMD EPYC, Intel Xeon).", "search of the reaction's routes with the learned potential PET-MAD (290 atoms): 712 s on 16 vCPUs (AMD EPYC).", "r²SCAN elastic band in our DFT code, 2 runs (290 atoms): 1,169 to 2,571 s each on 32 vCPUs (AMD EPYC, Intel Xeon).", "r²SCAN relaxation of a reaction's end in our DFT code, 2 runs (290 atoms): 12 to 15 s each on one H100.", "r²SCAN single point with a search for lower states in our DFT code, 3 runs (290 atoms): 20 to 21 s each on one H100.", "HSE06 relaxation in our DFT code (289 atoms): 481 s on 32 vCPUs (AMD EPYC).", "HSE06 single point with a search for lower states in our DFT code, 5 runs (288 to 290 atoms): 74 to 82 s each on one H100.", "HSE06 relaxation of a reaction's end in our DFT code, 3 runs (288 to 290 atoms): 24 to 26 s each on one H100.", "HSE06 elastic band in our DFT code (290 atoms): 303 s on one H100.", "HISS single point with a search for lower states in our DFT code, 4 runs (288 to 290 atoms): 95 to 110 s each on one H100.", "HISS single point with a search for lower states in our DFT code (289 atoms): 100 s on one H200.", "RPBE single point with a search for lower states in our DFT code, 3 runs (290 atoms): 17 to 20 s each on one H100.", "RPBE single point with a search for lower states in our DFT code, 2 runs (288 to 289 atoms): 114 to 188 s each on 32 vCPUs (AMD EPYC, AMD EPYC 9755).", "r²SCAN+rVV10 single point with a search for lower states in our DFT code, 3 runs (290 atoms): 16 to 19 s each on one H100.", "r²SCAN+rVV10 single point with a search for lower states in our DFT code, 2 runs (288 to 289 atoms): 104 to 229 s each on 32 vCPUs (AMD EPYC, Intel Xeon).", "r²SCAN displacements of hydrogen in our DFT code, 3 runs (290 atoms): 350 to 694 s each on 16 vCPUs (AMD EPYC, Intel Xeon)."]}